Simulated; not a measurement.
{"formula": "CsK2PdO2", "space_group": "Pnnm", "property": "magnetic ordering temperature, exchange couplings and magnons", "method": {"name": "r²SCAN+rVV10 fit to collinear orders' energies, with a classical Monte Carlo", "program": "The DFT code and UppASD 6.0.2", "known_error": "On insulators in our tests, it came within a quarter of the measured ordering temperature for 8 of 17, and was mostly too high."}, "notes": ["These values belong to the calculated collinear order, which may well not be the real one, and another order would have others.", "The couplings are from the energies of collinear orders, with the relaxed crystal held. 11 runs were made, in cells of up to 24 atoms. The k-meshes have 40 to 105 points.", "The Curie–Weiss temperature is much rougher than an ordering temperature, and can have the wrong sign where couplings compete.", "A coupling's neighbours are the number of such pairs that an atom of its first site has, on average.", "With the same couplings, quantum spins S would have mean-field and Curie–Weiss temperatures (S + 1)/S times as large as these classical ones.", "The remaining notes are on the crystal's structure and ground state.", "Without a U, the gap in r²SCAN+rVV10 of a compound with moments on an open d shell can be several times too narrow.", "r²SCAN+rVV10 can choose the wrong magnetic order, or give one to a crystal that really has none."], "caution": "Some of these results are doubtful; see the notes after them.", "structure": {"cell": {"a": 6.012, "b": 10.282, "c": 4.599}, "sites": [["Cs", "2a", 0, 0, 0], ["K", "4g", 0.4197, 0.2279, 0], ["Pd", "2c", 0, 0.5, 0], ["O", "4g", 0.2267, 0.6343, 0]], "relaxed_in": "r²SCAN+rVV10", "starting_structure": "a calculated one from the Alexandria database"}, "values": {"neel_temperature_K": 1.8, "mean_field_temperature_K": 3.7, "curie_weiss_temperature_K": 0.1, "model_keeps_the_order": true, "magnon_bandwidth_meV": 2.5, "fastest_magnon_speed_km_per_s": 1.0, "mean_spins_with_what_they_induce_μB": {"Pd": 1.0}, "chief_couplings": [{"pair": "Pd–Pd", "distance_Å": 4.6, "neighbours": 2, "spins": "opposed", "J_meV": -0.31}, {"pair": "Pd–Pd", "distance_Å": 6.01, "neighbours": 2, "spins": "opposed", "J_meV": 0.05}, {"pair": "Pd–Pd", "distance_Å": 6.38, "neighbours": 8, "spins": "half opposed", "J_meV": 0.01}, {"pair": "Pd–Pd", "distance_Å": 7.57, "neighbours": 4, "spins": "parallel", "J_meV": 0.11}]}, "ground_state": {"method": "r²SCAN+rVV10", "program": "dft", "energy_above_hull_meV_per_atom": 60, "magnetic_order": "antiferromagnetic", "kind_of_order_is_decided_in_this_method": false}, "notes_on_the_results": {"notes": ["They are fitted to E = −Σ J e·e over pairs of unit vectors, so a positive J favours parallel spins. There are 4 couplings, out to 7.6 Å, which take in those of longer bonds. The fit misses the energies by 0.00 meV per spin, where those energies span 1.1 meV per spin.", "All of one atom's couplings add up to: Pd +0.97 meV. In such a sum each counts as positive where it favours this order. In the model, parallel spins lie 0.47 meV per spin above this order, with the structure held.", "In the model this order is stable against every small turn, so no spiral, canting or other order lies lower.", "In one direction its order has next to no stiffness, since its layers or chains are hardly coupled or since couplings cancel, and a lone layer or chain of such spins never quite orders. So the Monte Carlo's figure is only an estimate: the temperature at which the order spreads across the finite sample that was simulated, or across one of its layers. Whether and where the real crystal orders would depend on its anisotropy and on quantum fluctuations, which are left out.", "The magnons are from linear spin-wave theory without anisotropy. The long waves' speed in the slowest direction couldn't be settled.", "The remaining notes are on the crystal's structure and ground state.", "The magnetic order is undecided, since the lowest states are too close to rank with confidence.", "The gap depends on the order: in r²SCAN+rVV10 and on the same k-points, another state, with a net moment of 1.0 μB per formula unit, has a gap that is 0.07 eV narrower."]}, "run_times": {"this_property": ["r²SCAN+rVV10 single point, 11 runs (spin-polarised): from 8 s (12 atoms, 105 k-points) to 29 s (24 atoms, 54 k-points) on 16 vCPUs (Intel Xeon), summing to 3.6 min.", "UppASD, classical Heisenberg Monte Carlo temperature scan with the model's ground state and spin waves (4 spins and 32 couplings per cell, supercells of some thousands of spins): 83 s on 16 vCPUs (AMD EPYC).", "Together these used 80 vCPU-minutes."]}}